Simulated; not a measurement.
{"pair": "Ti–La", "atomic_numbers": [22, 57], "series": ["Short-range repulsion between Ti and another atom", "Short-range repulsion between La and another atom"], "about": "The energy of two neutral atoms as they're pushed together, over that of the separate atoms in the same method. It sets how an ion scatters and slows in plasma etching, sputtering and implantation. Each value is that of the lowest electronic state found with the nuclei at rest. A real collision can be too fast to stay in that state, and can eject electrons, and in a solid the neighbours change the last few eV.", "method": "All-electron calculations in PySCF, spin-unrestricted, with scalar relativity (spin-free X2C), Gaussian nuclei, density fitting and no spin–orbit coupling. The basis is Dyall's uncontracted all-electron triple-zeta one, to which we added even-tempered diffuse functions, and d and f functions in its gaps. It has no counterpoise correction. Of the functionals, r²SCAN is the main one, and only ωB97M-V has a term for dispersion.", "search": "At each distance r²SCAN searched the spins and the numbers of filled σ, π, δ and φ orbitals, in the like double-zeta basis, with real orbitals and the symmetry C2v. It moved one electron at a time, tried the neighbouring distances' configurations and orbitals, and tried opposite spins on the two atoms. The other methods ranked up to twelve of its configurations within 2 eV of its lowest, in that basis. Its own lowest few and each of theirs were then run in the triple-zeta basis, where each method gives its lowest. They all start from r²SCAN's orbitals, so they can miss a state that it puts higher or lacks, as where Hartree–Fock would part the two spins further, or slide into another of the same symmetry. No solution's stability was tested, so one may be a saddle point, and too high. For each free atom, up to eight within 2 eV were run in every method. A d-block atom was also run from every high-spin filling of its s and d orbitals, and of their hybrids. Under about 100 eV, Hartree–Fock then made a like search of its own for the pair, and gives the lower of its two results. MP2 and CCSD(T) weren't run on that search's states.", "correlated_methods": "CCSD(T) is unrestricted MP2 in the triple-zeta basis, plus the difference between CCSD(T) and MP2 in the double-zeta one, without its highest empty orbitals. For the pair it's the lowest over the configurations that are lowest in r²SCAN, ωB97M-V or MP2. A run with an amplitude over 0.6 has broken down, and isn't counted, for the pair or for an atom. CCSD(T) also needs the same Hartree–Fock determinant in both bases. So under 100 eV it isn't given where a jump in the difference between their MP2 correlation energies suggests otherwise, as at about 0.2% of points. MP2 and CCSD(T) correlate the outer 33 of the 79 electrons, and are given only at distances where a gap still lies between those and the rest. In MP2 tests of four heavy pairs that freeze shallow shells, that raised the repulsion by up to 4% at 20 to 110 eV, and by up to 16% at a few eV.", "formulas": "ZBL, Kr–C and Molière aren't calculations of this pair. They're the general screened Coulomb formulas that simulators of sputtering and implantation use, with the last two on Firsov's screening length, as in SDTrimSP's manual (Mutzke et al., report IPP 2019-02).", "numerical_checks": "A sample of 89 pairs was searched again, about twice as widely. Atoms with open d shells are the hardest to search, and there is one such atom in 39 of those pairs, and two in 14. Of the sample's 1845 distances, the second search was over 0.05 eV lower at 5 (at worst by 0.08 eV, for Mg–La at 2.2 Å, or 4% of its energy of 2.11 eV), and the first at 4 (at worst by 0.12 eV, for Br–Zr at 2 Å, or 7.1% of its energy of -1.67 eV). At 24 test geometries of 12 pairs, a much finer grid, exact integrals on the same density, and dropping fewer nearly dependent functions each moved r²SCAN's repulsion by at most 0.004 eV, and at most 0.7%.", "lab_check": "This sort of pair hasn't been checked against measurements, which we have only for pairs of noble gases. Pairs of noble gases missed our check against 26 curves of 14 pairs, which were fitted to the scattering of fast beams between 1954 and 1974, and mostly come from one review (Leonas, Sov. Phys. Usp. 15, 266 (1973)). At the middles of those curves, from 0.4 to 78 eV, r²SCAN's closest approach is off by a mean 5.4% (the mark was 5%, the signed mean is +3.7% and the worst 13%), CCSD(T)'s by 5.4% and the ZBL formula's by 9.7%. In its changes between pairs, of a mean 0.61 Å, r²SCAN is off by 21% (the mark was a third), with the right sign in 219 of the 222 over 0.1 Å.", "doubts": ["CCSD(T) puts the free Ti atom's configuration that is lowest in r²SCAN 0.9 eV over another. So the two methods' curves end in unlike atoms, and r²SCAN's last few eV are less sure, as are the formulas' errors against them.", "CCSD(T) puts the free La atom's configuration that is lowest in r²SCAN 0.5 eV over another. So the two methods' curves end in unlike atoms, and r²SCAN's last few eV are less sure, as are the formulas' errors against them.", "Some of these results are doubtful; see the notes after them."], "free_atoms_in_r²SCAN": {"Ti": {"spin": 4, "highest_filled_level_eV": -2.77, "spin_in_other_methods": {"PBE0": 2, "ωB97M-V": 2, "Hartree–Fock": 2, "MP2": 2, "CCSD(T)": 2}}, "La": {"spin": 3, "highest_filled_level_eV": -2.94, "spin_in_other_methods": {"LDA": 1, "PBE0": 1, "ωB97M-V": 1, "MP2": 1, "CCSD(T)": 1}}}, "energies_eV": [{"distance_Å": 0.3, "r²SCAN": 7829.8, "LDA": 7808.1, "PBE0": 7826.2, "ωB97M-V": 7830.8, "Hartree–Fock": 7846.2, "ZBL": 8075.5, "Kr–C": 7765.0, "Molière": 8153.4}, {"distance_Å": 0.35, "r²SCAN": 5287.5, "LDA": 5267.9, "PBE0": 5285.0, "ωB97M-V": 5289.1, "Hartree–Fock": 5305.8, "ZBL": 5437.5, "Kr–C": 5231.6, "Molière": 5734.2}, {"distance_Å": 0.4, "r²SCAN": 3730.2, "LDA": 3712.9, "PBE0": 3728.5, "ωB97M-V": 3731.8, "Hartree–Fock": 3748.7, "MP2": 3740.2, "CCSD(T)": 3741.7, "ZBL": 3787.8, "Kr–C": 3637.7, "Molière": 4161.2}, {"distance_Å": 0.45, "r²SCAN": 2703.5, "LDA": 2688.6, "PBE0": 2702.6, "ωB97M-V": 2706.0, "Hartree–Fock": 2722.2, "MP2": 2713.2, "CCSD(T)": 2715.2, "ZBL": 2711.4, "Kr–C": 2594.4, "Molière": 3088.2}, {"distance_Å": 0.5, "r²SCAN": 1960.2, "LDA": 1946.8, "PBE0": 1958.9, "ωB97M-V": 1962.0, "Hartree–Fock": 1976.6, "MP2": 1967.4, "CCSD(T)": 1969.5, "ZBL": 1984.6, "Kr–C": 1889.8, "Molière": 2330.1}, {"distance_Å": 0.6, "r²SCAN": 1060.4, "LDA": 1050.6, "PBE0": 1060.0, "ωB97M-V": 1062.3, "Hartree–Fock": 1074.9, "MP2": 1065.9, "CCSD(T)": 1068.2, "ZBL": 1120.0, "Kr–C": 1054.9, "Molière": 1373.6}, {"distance_Å": 0.7, "r²SCAN": 619.4, "LDA": 611.4, "PBE0": 619.7, "ωB97M-V": 621.6, "Hartree–Fock": 634.5, "MP2": 624.0, "CCSD(T)": 626.9, "ZBL": 666.1, "Kr–C": 620.6, "Molière": 836.1}, {"distance_Å": 0.8, "r²SCAN": 387.5, "LDA": 380.7, "PBE0": 388.3, "ωB97M-V": 389.8, "Hartree–Fock": 403.2, "MP2": 390.8, "CCSD(T)": 394.6, "ZBL": 411.8, "Kr–C": 379.6, "Molière": 520.2}, {"distance_Å": 0.9, "r²SCAN": 250.2, "LDA": 244.0, "PBE0": 251.3, "ωB97M-V": 252.5, "Hartree–Fock": 267.3, "MP2": 252.0, "CCSD(T)": 256.3, "ZBL": 262.4, "Kr–C": 239.0, "Molière": 329.0}, {"distance_Å": 1.0, "r²SCAN": 159.3, "LDA": 153.8, "PBE0": 160.2, "ωB97M-V": 161.1, "Hartree–Fock": 174.1, "MP2": 160.5, "CCSD(T)": 164.2, "ZBL": 171.5, "Kr–C": 153.8, "Molière": 210.7}, {"distance_Å": 1.1, "r²SCAN": 101.8, "LDA": 97.35, "PBE0": 102.7, "ωB97M-V": 103.3, "Hartree–Fock": 114.4, "MP2": 103.3, "CCSD(T)": 106.1, "ZBL": 114.5, "Kr–C": 100.6, "Molière": 136.3}, {"distance_Å": 1.2, "r²SCAN": 66.54, "LDA": 62.6, "PBE0": 67.14, "ωB97M-V": 67.85, "Hartree–Fock": 77.42, "MP2": 67.66, "CCSD(T)": 70.19, "ZBL": 77.88, "Kr–C": 66.7, "Molière": 88.94}, {"distance_Å": 1.3, "r²SCAN": 43.16, "LDA": 39.42, "PBE0": 43.63, "ωB97M-V": 44.35, "Hartree–Fock": 52.91, "MP2": 43.89, "CCSD(T)": 46.4, "ZBL": 53.9, "Kr–C": 44.65, "Molière": 58.43}, {"distance_Å": 1.4, "r²SCAN": 27.46, "LDA": 24.0, "PBE0": 27.82, "ωB97M-V": 28.5, "Hartree–Fock": 36.14, "MP2": 27.37, "CCSD(T)": 29.97, "ZBL": 37.9, "Kr–C": 30.13, "Molière": 38.62}, {"distance_Å": 1.5, "r²SCAN": 17.02, "LDA": 13.85, "PBE0": 17.32, "ωB97M-V": 17.98, "Hartree–Fock": 24.96, "MP2": 17.28, "CCSD(T)": 19.27, "ZBL": 27.04, "Kr–C": 20.46, "Molière": 25.65}, {"distance_Å": 1.6, "r²SCAN": 10.05, "LDA": 6.973, "PBE0": 10.18, "ωB97M-V": 10.74, "Hartree–Fock": 17.41, "MP2": 9.707, "CCSD(T)": 11.71, "ZBL": 19.54, "Kr–C": 13.97, "Molière": 17.11}, {"distance_Å": 1.8, "r²SCAN": 2.174, "LDA": -0.452, "PBE0": 2.298, "ωB97M-V": 2.839, "Hartree–Fock": 8.775, "MP2": 2.107, "CCSD(T)": 3.434, "ZBL": 10.58, "Kr–C": 6.598, "Molière": 7.706}, {"distance_Å": 2.0, "r²SCAN": -0.769, "LDA": -3.07, "PBE0": -0.61, "ωB97M-V": -0.099, "Hartree–Fock": 4.609, "MP2": -0.621, "CCSD(T)": 0.081, "ZBL": 5.954, "Kr–C": 3.159, "Molière": 3.513}, {"distance_Å": 2.2, "r²SCAN": -1.703, "LDA": -3.782, "PBE0": -1.607, "ωB97M-V": -1.051, "Hartree–Fock": 2.465, "MP2": -1.002, "CCSD(T)": -1.002, "ZBL": 3.458, "Kr–C": 1.528, "Molière": 1.618}], "closest_approach": {"about": "The turning point of a head-on collision with that energy in the centre-of-mass frame, by interpolating each method's energies.", "values": [{"energy_eV": 1, "distance_Å": {"r²SCAN": 1.857, "LDA": 1.741, "PBE0": 1.866, "ωB97M-V": 1.898, "MP2": 1.852, "CCSD(T)": 1.92, "ZBL": 2.69, "Kr–C": 2.318, "Molière": 2.325}, "formulas'_errors_in_%_of_r²SCAN's_distance": {"ZBL": 44.8, "Kr–C": 24.8, "Molière": 25.2}, "of_the_methods_but_Hartree–Fock": {"spread_in_%_of_r²SCAN's_distance": 9.7, "against_ZBL": "all stop the atoms closer together"}}, {"energy_eV": 3, "distance_Å": {"r²SCAN": 1.767, "LDA": 1.683, "PBE0": 1.771, "ωB97M-V": 1.793, "Hartree–Fock": 2.137, "MP2": 1.763, "CCSD(T)": 1.817, "ZBL": 2.254, "Kr–C": 2.014, "Molière": 2.04}, "formulas'_errors_in_%_of_r²SCAN's_distance": {"ZBL": 27.6, "Kr–C": 14.0, "Molière": 15.5}, "of_the_methods_but_Hartree–Fock": {"spread_in_%_of_r²SCAN's_distance": 7.6, "against_ZBL": "all stop the atoms closer together"}}, {"energy_eV": 10, "distance_Å": {"r²SCAN": 1.601, "LDA": 1.551, "PBE0": 1.603, "ωB97M-V": 1.613, "Hartree–Fock": 1.761, "MP2": 1.595, "CCSD(T)": 1.629, "ZBL": 1.819, "Kr–C": 1.689, "Molière": 1.734}, "formulas'_errors_in_%_of_r²SCAN's_distance": {"ZBL": 13.6, "Kr–C": 5.5, "Molière": 8.3}, "of_the_methods_but_Hartree–Fock": {"spread_in_%_of_r²SCAN's_distance": 4.9, "against_ZBL": "all stop the atoms closer together"}}, {"energy_eV": 30, "distance_Å": {"r²SCAN": 1.381, "LDA": 1.356, "PBE0": 1.383, "ωB97M-V": 1.389, "Hartree–Fock": 1.45, "MP2": 1.381, "CCSD(T)": 1.4, "ZBL": 1.469, "Kr–C": 1.401, "Molière": 1.462}, "formulas'_errors_in_%_of_r²SCAN's_distance": {"ZBL": 6.4, "Kr–C": 1.5, "Molière": 5.9}, "of_the_methods_but_Hartree–Fock": {"spread_in_%_of_r²SCAN's_distance": 3.2, "against_ZBL": "all stop the atoms closer together"}}, {"energy_eV": 100, "distance_Å": {"r²SCAN": 1.104, "LDA": 1.094, "PBE0": 1.106, "ωB97M-V": 1.108, "Hartree–Fock": 1.134, "MP2": 1.108, "CCSD(T)": 1.114, "ZBL": 1.135, "Kr–C": 1.102, "Molière": 1.172}, "formulas'_errors_in_%_of_r²SCAN's_distance": {"ZBL": 2.7, "Kr–C": -0.2, "Molière": 6.2}, "of_the_methods_but_Hartree–Fock": {"spread_in_%_of_r²SCAN's_distance": 1.8, "against_ZBL": "all stop the atoms closer together"}}, {"energy_eV": 300, "distance_Å": {"r²SCAN": 0.858, "LDA": 0.853, "PBE0": 0.859, "ωB97M-V": 0.86, "Hartree–Fock": 0.872, "MP2": 0.86, "CCSD(T)": 0.863, "ZBL": 0.87, "Kr–C": 0.85, "Molière": 0.921}, "formulas'_errors_in_%_of_r²SCAN's_distance": {"ZBL": 1.3, "Kr–C": -1.0, "Molière": 7.2}, "of_the_methods_but_Hartree–Fock": {"spread_in_%_of_r²SCAN's_distance": 1.2, "against_ZBL": "all stop the atoms closer together"}}, {"energy_eV": 1000, "distance_Å": {"r²SCAN": 0.61, "LDA": 0.609, "PBE0": 0.61, "ωB97M-V": 0.611, "Hartree–Fock": 0.613, "MP2": 0.611, "CCSD(T)": 0.612, "ZBL": 0.621, "Kr–C": 0.61, "Molière": 0.663}, "formulas'_errors_in_%_of_r²SCAN's_distance": {"ZBL": 1.8, "Kr–C": -0.1, "Molière": 8.7}, "of_the_methods_but_Hartree–Fock": {"spread_in_%_of_r²SCAN's_distance": 0.5, "against_ZBL": "all stop the atoms closer together"}}, {"energy_eV": 3000, "distance_Å": {"r²SCAN": 0.4337, "LDA": 0.4329, "PBE0": 0.4336, "ωB97M-V": 0.4338, "Hartree–Fock": 0.4347, "MP2": 0.4343, "CCSD(T)": 0.4344, "ZBL": 0.4345, "Kr–C": 0.4281, "Molière": 0.455}, "formulas'_errors_in_%_of_r²SCAN's_distance": {"ZBL": 0.2, "Kr–C": -1.3, "Molière": 4.9}, "of_the_methods_but_Hartree–Fock": {"spread_in_%_of_r²SCAN's_distance": 0.4, "against_ZBL": "all stop the atoms closer together"}}]}, "momentum_transfer_cross_section": {"about": "The classical scattering integral of 1 − cos θ over the impact area, at that energy in the centre-of-mass frame, by our own quadrature. A calculated curve counts only where it's positive, so the pair's attraction is left out. The nuclear stopping is the energy that the moving atom loses to one at rest, integrated over the impact area, and so is that area times half its loss in a head-on collision. It's for the elements' mean masses, and leaves out electronic stopping.", "values": [{"energy_eV": 100, "area_Å²": {"r²SCAN": 4.47, "LDA": 4.38, "PBE0": 4.48, "ωB97M-V": 4.5, "MP2": 4.5, "CCSD(T)": 4.56, "ZBL": 4.73, "Kr–C": 4.42, "Molière": 4.94}, "formulas'_errors_in_%_of_r²SCAN's_area": {"ZBL": 5.8, "Kr–C": -1.0, "Molière": 10.6}, "nuclear_stopping": {"Ti on La": {"energy_in_the_laboratory_eV": 134, "eV_Å²": {"r²SCAN": 229.0, "ZBL": 242.0}}, "La on Ti": {"energy_in_the_laboratory_eV": 390, "eV_Å²": {"r²SCAN": 664.0, "ZBL": 703.0}}}}, {"energy_eV": 300, "area_Å²": {"r²SCAN": 2.79, "LDA": 2.75, "PBE0": 2.79, "ωB97M-V": 2.8, "MP2": 2.8, "CCSD(T)": 2.82, "ZBL": 2.85, "Kr–C": 2.72, "Molière": 3.15}, "formulas'_errors_in_%_of_r²SCAN's_area": {"ZBL": 2.2, "Kr–C": -2.4, "Molière": 13.0}, "nuclear_stopping": {"Ti on La": {"energy_in_the_laboratory_eV": 403, "eV_Å²": {"r²SCAN": 428.0, "ZBL": 438.0}}, "La on Ti": {"energy_in_the_laboratory_eV": 1171, "eV_Å²": {"r²SCAN": 1240.0, "ZBL": 1270.0}}}}, {"energy_eV": 1000, "area_Å²": {"r²SCAN": 1.46, "LDA": 1.45, "PBE0": 1.46, "ωB97M-V": 1.47, "MP2": 1.47, "CCSD(T)": 1.47, "ZBL": 1.51, "Kr–C": 1.45, "Molière": 1.72}, "formulas'_errors_in_%_of_r²SCAN's_area": {"ZBL": 3.3, "Kr–C": -0.7, "Molière": 17.9}, "nuclear_stopping": {"Ti on La": {"energy_in_the_laboratory_eV": 1345, "eV_Å²": {"r²SCAN": 750.0, "ZBL": 774.0}}, "La on Ti": {"energy_in_the_laboratory_eV": 3902, "eV_Å²": {"r²SCAN": 2180.0, "ZBL": 2250.0}}}}, {"energy_eV": 3000, "area_Å²": {"r²SCAN": 0.763, "LDA": 0.76, "PBE0": 0.763, "ωB97M-V": 0.764, "MP2": 0.765, "CCSD(T)": 0.765, "ZBL": 0.773, "Kr–C": 0.748, "Molière": 0.871}, "formulas'_errors_in_%_of_r²SCAN's_area": {"ZBL": 1.3, "Kr–C": -1.9, "Molière": 14.1}, "nuclear_stopping": {"Ti on La": {"energy_in_the_laboratory_eV": 4034, "eV_Å²": {"r²SCAN": 1170.0, "ZBL": 1190.0}}, "La on Ti": {"energy_in_the_laboratory_eV": 11706, "eV_Å²": {"r²SCAN": 3410.0, "ZBL": 3450.0}}}}]}, "electronic_states": {"about": "In r²SCAN. The screening is the energy as a share of the bare nuclei's repulsion. The spin is the excess of electrons with one spin over those with the other, or 2S. Where S² is well over S(S + 1), the determinant mixes several spin states, and its spin needn't be the true ground state's. Other methods' spins are given where their lowest configuration's differs. A dipole is positive if the second atom's end is. The next configuration's energy is over the lowest's, and is given only where one that was run lies within 1 eV. It has to differ in its numbers of σ, π, δ or φ electrons, or of doubly filled orbitals.", "values": [{"distance_Å": 0.3, "screening": 0.13, "electrons": "31 σ, 32 π, 12 δ, 4 φ", "spin": 1, "S²": 0.76, "highest_filled_level_eV": -4.87, "dipole_D": 0.89, "starts_tried": 8}, {"distance_Å": 0.35, "screening": 0.102, "electrons": "31 σ, 32 π, 12 δ, 4 φ", "spin": 1, "S²": 0.75, "highest_filled_level_eV": -5.32, "dipole_D": -1.29, "starts_tried": 17}, {"distance_Å": 0.4, "screening": 0.0826, "electrons": "32 σ, 32 π, 12 δ, 3 φ", "spin": 1, "S²": 0.86, "highest_filled_level_eV": -5.24, "dipole_D": 1.45, "starts_tried": 28}, {"distance_Å": 0.45, "screening": 0.0674, "electrons": "31 σ, 35 π, 12 δ, 1 φ", "spin": 3, "S²": 4.16, "highest_filled_level_eV": -2.87, "dipole_D": -0.98, "spin_in_other_methods": {"Hartree–Fock": 1}, "next_configuration_eV": 0.2, "starts_tried": 25}, {"distance_Å": 0.5, "screening": 0.0543, "electrons": "31 σ, 36 π, 12 δ", "spin": 1, "S²": 0.76, "highest_filled_level_eV": -3.65, "dipole_D": -1.0, "starts_tried": 16}, {"distance_Å": 0.6, "screening": 0.0352, "electrons": "31 σ, 36 π, 12 δ", "spin": 1, "S²": 0.75, "highest_filled_level_eV": -3.73, "dipole_D": -1.44, "starts_tried": 9}, {"distance_Å": 0.7, "screening": 0.024, "electrons": "31 σ, 36 π, 12 δ", "spin": 1, "S²": 0.75, "highest_filled_level_eV": -3.31, "dipole_D": -0.02, "starts_tried": 6}, {"distance_Å": 0.8, "screening": 0.0172, "electrons": "31 σ, 36 π, 12 δ", "spin": 1, "S²": 0.75, "highest_filled_level_eV": -3.03, "dipole_D": 1.52, "starts_tried": 8}, {"distance_Å": 0.9, "screening": 0.0125, "electrons": "31 σ, 36 π, 12 δ", "spin": 1, "S²": 0.75, "highest_filled_level_eV": -3.04, "dipole_D": 2.84, "starts_tried": 10}, {"distance_Å": 1.0, "screening": 0.00882, "electrons": "32 σ, 35 π, 12 δ", "spin": 1, "S²": 0.76, "highest_filled_level_eV": -3.72, "dipole_D": 3.06, "next_configuration_eV": 0.29, "starts_tried": 15}, {"distance_Å": 1.1, "screening": 0.0062, "electrons": "32 σ, 36 π, 11 δ", "spin": 1, "S²": 0.75, "highest_filled_level_eV": -3.78, "dipole_D": 3.16, "next_configuration_eV": 0.38, "starts_tried": 21}, {"distance_Å": 1.2, "screening": 0.00442, "electrons": "33 σ, 36 π, 10 δ", "spin": 3, "S²": 3.76, "highest_filled_level_eV": -3.47, "dipole_D": 1.59, "next_configuration_eV": 0.02, "starts_tried": 49}, {"distance_Å": 1.3, "screening": 0.00311, "electrons": "34 σ, 35 π, 10 δ", "spin": 3, "S²": 3.76, "highest_filled_level_eV": -2.95, "dipole_D": 0.94, "spin_in_other_methods": {"Hartree–Fock": 5}, "next_configuration_eV": 0.06, "starts_tried": 51}, {"distance_Å": 1.4, "screening": 0.00213, "electrons": "34 σ, 35 π, 10 δ", "spin": 3, "S²": 3.76, "highest_filled_level_eV": -2.65, "dipole_D": 1.1, "spin_in_other_methods": {"Hartree–Fock": 5}, "next_configuration_eV": 0.28, "starts_tried": 44}, {"distance_Å": 1.5, "screening": 0.00141, "electrons": "34 σ, 35 π, 10 δ", "spin": 3, "S²": 3.77, "highest_filled_level_eV": -2.5, "dipole_D": 0.93, "spin_in_other_methods": {"ωB97M-V": 1, "Hartree–Fock": 5, "MP2": 1, "CCSD(T)": 1}, "next_configuration_eV": 0.23, "starts_tried": 43}, {"distance_Å": 1.6, "screening": 0.00089, "electrons": "34 σ, 36 π, 9 δ", "spin": 1, "S²": 0.76, "highest_filled_level_eV": -2.77, "dipole_D": 0.36, "spin_in_other_methods": {"Hartree–Fock": 5}, "next_configuration_eV": 0.01, "starts_tried": 46}, {"distance_Å": 1.8, "screening": 0.000217, "electrons": "34 σ, 36 π, 9 δ", "spin": 1, "S²": 0.77, "highest_filled_level_eV": -2.49, "dipole_D": 0.7, "next_configuration_eV": 0.34, "starts_tried": 43}, {"distance_Å": 2.0, "screening": -8.52e-05, "electrons": "34 σ, 36 π, 9 δ", "spin": 1, "S²": 0.81, "highest_filled_level_eV": -2.55, "dipole_D": 1.98, "spin_in_other_methods": {"Hartree–Fock": 7}, "next_configuration_eV": 0.17, "starts_tried": 41}, {"distance_Å": 2.2, "screening": -0.000207, "electrons": "35 σ, 35 π, 9 δ", "spin": 3, "S²": 4.01, "highest_filled_level_eV": -3.17, "dipole_D": 2.73, "spin_in_other_methods": {"LDA": 1, "PBE0": 1, "ωB97M-V": 1, "Hartree–Fock": 7, "MP2": 1, "CCSD(T)": 1}, "next_configuration_eV": 0.04, "starts_tried": 52}]}, "convergence_with_the_basis": [{"distance_Å": 0.45, "r²SCAN_eV": {"double_zeta": 2753.4, "triple_zeta": 2703.5, "quadruple_zeta": 2693.6}, "triple_over_quadruple_in_%": 0.4}, {"distance_Å": 0.9, "r²SCAN_eV": {"double_zeta": 260.1, "triple_zeta": 250.2, "quadruple_zeta": 248.7}, "triple_over_quadruple_in_%": 0.6}, {"distance_Å": 1.4, "r²SCAN_eV": {"double_zeta": 28.03, "triple_zeta": 27.46, "quadruple_zeta": 27.27}, "triple_over_quadruple_in_%": 0.7}, {"distance_Å": 1.8, "r²SCAN_eV": {"double_zeta": 2.244, "triple_zeta": 2.174, "quadruple_zeta": 2.138}, "triple_over_quadruple_in_%": 1.7}], "against_VASP": {"about": "How close VASP's PAW files can come. These are other runs than those above: r²SCAN without spin and with Fermi smearing of 0.3 eV, for the pair and its atoms, so that both codes treat spin and occupations alike. The values are free energies. VASP had its PBE-made files, a cubic box of 11 Å and the stated cutoff. Its error is against PySCF with all electrons, and includes those of its frozen cores, its overlapping spheres, its cutoff and its box, and that of PySCF's basis. The box's reached 3.5% in tests with Cs, at 3 eV. VASP's error is given as a percentage only where the all-electron repulsion is over 3 eV. A null is a run that didn't converge or finish, as VASP's may not where its spheres overlap far.", "values": [{"distance_Å": 1.0, "all_electrons_eV": 158.2, "VASP_eV": {"Ti and La_s at 400 eV": 101.5, "Ti_pv and La at 400 eV": 108.1, "Ti_sv_GW and La_GW at 900 eV": 163.4}, "error_in_%": {"Ti and La_s at 400 eV": -35.8, "Ti_pv and La at 400 eV": -31.7, "Ti_sv_GW and La_GW at 900 eV": 3.3}}, {"distance_Å": 1.1, "all_electrons_eV": 100.8, "VASP_eV": {"Ti and La_s at 400 eV": 73.84, "Ti_pv and La at 400 eV": 79.0, "Ti_sv_GW and La_GW at 900 eV": 106.3}, "error_in_%": {"Ti and La_s at 400 eV": -26.8, "Ti_pv and La at 400 eV": -21.7, "Ti_sv_GW and La_GW at 900 eV": 5.4}}, {"distance_Å": 1.2, "all_electrons_eV": 65.87, "VASP_eV": {"Ti and La_s at 400 eV": 53.82, "Ti_pv and La at 400 eV": 58.99, "Ti_sv_GW and La_GW at 900 eV": 69.36}, "error_in_%": {"Ti and La_s at 400 eV": -18.3, "Ti_pv and La at 400 eV": -10.4, "Ti_sv_GW and La_GW at 900 eV": 5.3}}, {"distance_Å": 1.3, "all_electrons_eV": 42.41, "VASP_eV": {"Ti and La_s at 400 eV": 38.79, "Ti_pv and La at 400 eV": 43.14, "Ti_sv_GW and La_GW at 900 eV": 44.31}, "error_in_%": {"Ti and La_s at 400 eV": -8.5, "Ti_pv and La at 400 eV": 1.7, "Ti_sv_GW and La_GW at 900 eV": 4.5}}, {"distance_Å": 1.4, "all_electrons_eV": 26.61, "VASP_eV": {"Ti and La_s at 400 eV": 27.49, "Ti_pv and La at 400 eV": 29.75, "Ti_sv_GW and La_GW at 900 eV": 27.44}, "error_in_%": {"Ti and La_s at 400 eV": 3.3, "Ti_pv and La at 400 eV": 11.8, "Ti_sv_GW and La_GW at 900 eV": 3.1}}, {"distance_Å": 1.5, "all_electrons_eV": 16.03, "VASP_eV": {"Ti and La_s at 400 eV": 18.85, "Ti_pv and La at 400 eV": 18.86, "Ti_sv_GW and La_GW at 900 eV": 16.28}, "error_in_%": {"Ti and La_s at 400 eV": 17.6, "Ti_pv and La at 400 eV": 17.7, "Ti_sv_GW and La_GW at 900 eV": 1.5}}, {"distance_Å": 1.6, "all_electrons_eV": 8.897, "VASP_eV": {"Ti and La_s at 400 eV": 12.07, "Ti_pv and La at 400 eV": 10.76, "Ti_sv_GW and La_GW at 900 eV": 8.88}, "error_in_%": {"Ti and La_s at 400 eV": 35.6, "Ti_pv and La at 400 eV": 21.0, "Ti_sv_GW and La_GW at 900 eV": -0.2}}, {"distance_Å": 1.8, "all_electrons_eV": 1.011, "VASP_eV": {"Ti and La_s at 400 eV": 2.965, "Ti_pv and La at 400 eV": 1.639, "Ti_sv_GW and La_GW at 900 eV": 0.923}}, {"distance_Å": 2.0, "all_electrons_eV": -2.021, "VASP_eV": {"Ti and La_s at 400 eV": -1.283, "Ti_pv and La at 400 eV": -1.788, "Ti_sv_GW and La_GW at 900 eV": -2.055}}, {"distance_Å": 2.2, "all_electrons_eV": -2.837, "VASP_eV": {"Ti and La_s at 400 eV": -2.691, "Ti_pv and La at 400 eV": -2.731, "Ti_sv_GW and La_GW at 900 eV": -2.842}}]}, "notes_on_the_results": {"doubts": ["At 1.8, 2, 2.2 Å a coupled-cluster amplitude is over 0.25, so one determinant describes the pair poorly, and MP2 and CCSD(T) are less sure there.", "At 1.5, 1.6 Å MP2 is over 1.5 eV and over 10% from CCSD(T), so its second order isn't enough there."]}, "run_times": ["a free atom's levels in PySCF, in r²SCAN and then Hartree–Fock, to choose its frozen core, 2 runs (1 atoms): 5 to 38 s each on 16 vCPUs (AMD EPYC).", "all-electron runs of a free atom in PySCF: a search of its configurations in r²SCAN, and then LDA, PBE0, ωB97M-V, Hartree–Fock, MP2 and CCSD(T), 2 runs (1 atoms): 135 to 257 s each on 16 vCPUs (AMD EPYC).", "all-electron runs of the pair at each distance in PySCF: a search of its configurations in r²SCAN, and then LDA, PBE0, ωB97M-V, Hartree–Fock, MP2 and CCSD(T) (2 atoms): 14,900 s on 32 vCPUs (AMD EPYC).", "a search of the pair's configurations, in all-electron Hartree–Fock in PySCF (2 atoms): 5,266 s on 16 vCPUs (AMD EPYC).", "all-electron runs of a free atom in PySCF, from each high-spin filling of its s and d orbitals: r²SCAN, LDA, PBE0, ωB97M-V, Hartree–Fock, MP2 and CCSD(T), 2 runs (1 atoms): 83 to 652 s each on 16 vCPUs (Intel Xeon).", "all-electron r²SCAN single points without spin in PySCF, of the pair and its atoms (2 atoms): 143 s on 16 vCPUs (AMD EPYC)."]}